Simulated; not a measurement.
{"formula": "UFe2Al10", "space_group": "Cmcm", "property": "electric field gradients and quadrupole couplings", "method": {"name": "r²SCAN", "program": "dft", "known_error": "In our tests on 74 crystals, none a known magnet or with a U, 83 quadrupole couplings lay typically 10% from the measured ones, but small ones can be far off, and in four salts with nearly degenerate d orbitals Fe's Mössbauer splittings were mostly 1.6 to 3 times too large."}, "notes": ["The gradients are for atoms at rest. Vzz is the tensor's principal value of largest size. A coupling is the size of eQVzz/h, for the isotope's tabulated quadrupole moment Q (Stone, IAEA, INDC(NDS)-0833, 2021). A site's number counts its element's sites in the structure's order.", "Spin–orbit coupling is left out, which can move the gradients at and beside U. In our tests it moved some heavy elements' by next to nothing, and Bi's in Bi₂Se₃ by over half.", "The remaining notes are on the crystal's structure and ground state.", "A partly filled 5f shell has several states in r²SCAN, and a calculation can end in one that is up to 0.1 eV per atom above the lowest, with another gap and another ranking of the magnetic orders. In our tests, r²SCAN's volumes for metals with moments on uranium ran from 4% too small to 7% too large.", "Spin–orbit coupling, which is left out, splits the 5f bands of uranium, and DFT can miss strong correlation in them, so the real states at the Fermi level may be quite different.", "r²SCAN can give a metal moments that are too large, or that the real one lacks, and can choose the wrong order."], "caution": "Some of these results are doubtful; see the notes after them.", "structure": {"cell": {"a": 8.839, "b": 10.152, "c": 8.894}, "sites": [["U", "4c", 0, 0.1204, 0.25], ["Fe", "8d", 0.25, 0.25, 0], ["Al", "8e", 0.2261, 0, 0], ["Al", "8f", 0, 0.1597, 0.5975], ["Al", "8f", 0, 0.3753, 0.0512], ["Al", "8g", 0.1511, 0.6286, 0.25], ["Al", "8g", 0.2294, 0.3608, 0.25]], "relaxed_in": "r²SCAN", "starting_structure": "a calculated one from the Materials Project"}, "values": {"sites": {"U": {"Vzz_1e21_V_per_m2": null}, "Fe": {"Vzz_1e21_V_per_m2": -1.83, "asymmetry": 0.62}, "Al1": {"Vzz_1e21_V_per_m2": -3.06, "asymmetry": 0.06, "Vzz_axis": "along b (towards a neighbouring Fe)", "isotope": "27Al", "quadrupole_coupling_size_MHz": 10.9, "highest_NQR_line_MHz": 3.26}, "Al2": {"Vzz_1e21_V_per_m2": 2.26, "asymmetry": 0.05, "isotope": "27Al", "quadrupole_coupling_size_MHz": 8.02, "highest_NQR_line_MHz": 2.4}, "Al3": {"Vzz_1e21_V_per_m2": 2.8, "asymmetry": 0.09, "Vzz_axis": "at 44° to its shortest bond (to Al)", "isotope": "27Al", "quadrupole_coupling_size_MHz": 9.92, "highest_NQR_line_MHz": 2.97}, "Al4": {"Vzz_1e21_V_per_m2": -0.92, "asymmetry": 0.53, "Vzz_axis": "towards a neighbouring Al", "isotope": "27Al", "quadrupole_coupling_size_MHz": 3.25, "highest_NQR_line_MHz": 0.931}, "Al5": {"Vzz_1e21_V_per_m2": 2.48, "asymmetry": 0.76, "isotope": "27Al", "quadrupole_coupling_size_MHz": 8.79, "highest_NQR_line_MHz": 2.42}}}, "ground_state": {"method": "r²SCAN", "program": "dft", "energy_above_hull_meV_per_atom": 0, "magnetic_order": "antiferromagnetic", "kind_of_order_is_decided_in_this_method": false}, "notes_on_the_results": {"notes": ["In 10²¹ V/m², Vzz comes out as −2.02 (asymmetry 0.15) at U. That isn't given as a value, since the f shell may be partly filled, and this calculation can't be relied on for which of its orbitals are filled.", "By Löwdin's projections, Al1's p orbital along the axis of Vzz holds 0.82 electrons, and the two across it 0.66 each on average; Al3's p orbital along the axis of Vzz holds 0.63 electrons, and the two across it 0.77 each on average; Al5's p orbital along the axis of Vzz holds 0.65 electrons, and the two across it 0.78 each on average. These counts move charge from anions to cations, so they compare only between sites with like neighbours, and to about 0.03 electron. In our tests an imbalance of under 0.2 electron followed the gradient poorly.", "At Fe, a coarser mesh of k-points may change the gradient by up to a quarter, or by 0.04 × 10²¹ V/m² where it is small.", "The gradients are those of the magnetic state, whose order, uneven filling of the orbitals or slight distortion can give a site a gradient or an asymmetry that the structure's symmetry forbids. Where it makes a site's atoms differ, the largest is given. Vzz runs from −0.92 to −0.78 at Al4 and from −1.83 to +1.62 at Fe. An NQR line leaves out the hyperfine field of that order, which would split it.", "The remaining notes are on the crystal's structure and ground state.", "The ground state's moments on uranium are the spins alone, without the orbital moments that spin–orbit coupling brings. The real moments on uranium, and their order, may be quite different, and in many such metals they vanish.", "The magnetic order is undecided, since a last start reached a state below the one that is given, and no other orders were tried there.", "Relaxed from the opposed order's symmetrised structure and larger moments, the crystal reaches a state with opposed spins that lies 9.6 meV per magnetic atom below the state that is given. So it would distort, and the values are the undistorted crystal's.", "In its magnetic order, a distortion strains the crystal by up to 0.3% and shifts atoms by up to 0.02 Å, which is averaged out in the structure that is given.", "A further run with spin–orbit coupling ended with markedly other moments than the ground state's, which may or may not be the coupling's doing."]}, "run_times": {"this_property": ["r²SCAN single point with electric field gradients, 2 runs (52 atoms, spin-polarised): 6.7 min (72 k-points) and 19 min (128 k-points) on 16 vCPUs (AMD EPYC).", "r²SCAN single point (52 atoms, 128 k-points, spin-polarised): 17 min on 16 vCPUs (AMD EPYC).", "Together these used 11 vCPU-hours."]}}